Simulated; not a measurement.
{"formula": "Zr4IrPt", "space_group": "P4/mcc", "property": "Mössbauer parameters", "of": {"nucleus": "193Ir"}, "method": {"name": "r²SCAN", "program": "dft", "known_error": "These runs use's own PAW data, which differ from the ground state's."}, "notes": ["Spin–orbit coupling is left out, which can move the gradients at and beside Ir and Pt. In our tests it moved some heavy elements' by next to nothing, and Bi's in Bi₂Se₃ by over half."], "structure": {"cell": {"a": 6.582, "c": 5.609}, "sites": [["Zr", "8m", 0.1599, 0.3311, 0], ["Ir", "2a", 0, 0, 0.25], ["Pt", "2c", 0.5, 0.5, 0.25]], "relaxed_in": "r²SCAN", "starting_structure": "a calculated one from the Alexandria database"}, "values": {"sites": {"Ir": {"isomer_shift_mm_per_s": 2.38, "quadrupole_splitting_mm_per_s": -3.6, "Vzz_1e21_V_per_m2": -23.3, "asymmetry": 0, "Vzz_axis": "along c (towards a neighbouring Ir)"}}}, "ground_state": {"method": "r²SCAN", "program": "dft", "energy_above_hull_meV_per_atom": 20, "magnetic_order": "none"}, "notes_on_the_results": {"notes": ["The parameters are for atoms at rest. Velocities are for the γ ray of 73 keV. The splitting has the sign of eQVzz, for the ground level's tabulated quadrupole moment Q of +751 mb (Stone, IAEA, INDC(NDS)-0833, 2021).", "By Löwdin's projections in the DFT code, Ir's d orbitals hold 7.98 electrons, and dxy + dx²−y² − (dxz + dyz)/2 − dz² is +0.04, with z along the axis of Vzz. These counts move charge from anions to cations, so they compare only between sites with like neighbours, and to about 0.03 electron. A positive imbalance makes Vzz more positive, but uneven p orbitals, which aren't counted, often outweigh it.", "The isomer shift is against Ir metal, from the density at the nucleus by a straight line that is fitted to the measured shifts of 7 sites. So few sites make the known error itself unsure, and five of them are complex ions, which we calculated in salts of our own choice."]}, "run_times": {"this_property": ["r²SCAN single point with electric field gradients (12 atoms, 768 k-points): 40 s on 4 vCPUs (Intel Xeon).", "r²SCAN single point with electric field gradients on a coarser k-mesh as a check (12 atoms, 360 k-points): 24 s on 4 vCPUs (Intel Xeon).", "r²SCAN single point (12 atoms, 360 k-points): 31 s on 4 vCPUs (AMD EPYC).", "Together these used 6.3 vCPU-minutes."]}}